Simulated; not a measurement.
{"formula": "LaRu3Si7", "space_group": "R-3c", "property": "orbital make-up of the electronic states", "method": {"name": "r²SCAN, with Löwdin's projections of the states", "program": "our DFT code", "known_error": "In our tests on 61 crystals, our DFT code and VASP agreed within 0.05 eV on a centre and 1 point on a share nine times in ten, but another choice of orbitals often changes a share by 10 to 60% of itself, and typically moves a centre by 0.1 eV, or by 0.3 for an early metal's d and 0.7 for a metal's p."}, "notes": ["Our DFT code projects the states on free atoms' orbitals, made orthogonal by Löwdin's method, and our own script averages over energy, so counts and shares are approximate.", "A shell's centre is the mean energy of the middle 80% of its filled states, over all its element's atoms, and its marks are the means around their 10% and 90% points. Its count includes its share of the bonds, so a formally empty shell has one too.", "Energies are from the Fermi level, and states are counted down to −12 eV, or −17 for La 5d and Si 3p. A shell may have gaps between its marks, so its centre is a mean and needn't be a level. Weight in a distant band can pull a mark far out, and the centre too.", "Densities of states are of both spins, and are converged to about 5%, except beside narrow peaks and in dips. Those at the Fermi level are averaged over about 0.1 eV, so beside a steep edge they take in its tail.", "The rest of the states lies in shells that aren't named, such as most elements' outer s, or in no orbital, as between the atoms. Most metals' empty p shells aren't projected on, so their neighbours' counts and shares take in part of that weight.", "The d shell of La is wide enough to take in part of the neighbours' states, so its weight in the filled states and at the Fermi level can be too high.", "The f shell of La is empty in the free atom, so its count is mixed in from other states, and its weight in the filled states and at the Fermi level depends much on the projection."], "structure": {"cell": {"a": 7.675, "c": 20.108}, "sites": [["La", "6b", 0, 0, 0], ["Ru", "18e", 0.33, 0, 0.25], ["Si", "6a", 0, 0, 0.25], ["Si", "36f", 0.0056, 0.1954, 0.1404]], "relaxed_in": "r²SCAN", "starting_structure": "a calculated one from the Alexandria database"}, "values": {"filled_shells": {"La 5d": {"electrons_per_atom": 2.4, "centre_eV": -3.12, "lower_mark_eV": -8.2, "upper_mark_eV": -0.5}, "La 4f": {"electrons_per_atom": 0.2, "centre_eV": -1.89, "lower_mark_eV": -5.3, "upper_mark_eV": -0.3}, "Ru 4d": {"electrons_per_atom": 7.5, "centre_eV": -2.6, "lower_mark_eV": -5.6, "upper_mark_eV": -0.9}, "Si 3p": {"electrons_per_atom": 2.6, "centre_eV": -4.14, "lower_mark_eV": -9.5, "upper_mark_eV": -0.9}}, "states_at_the_fermi_level_per_eV_per_atom": 0.32, "mean_states_per_eV_per_atom_in_ranges_from_the_fermi_level": {"−1.5 to 0 eV": 0.6, "−0.3 to 0 eV": 0.46, "0 to 0.3 eV": 0.33, "0 to 1.5 eV": 0.18}, "shares_at_the_fermi_level_percent": {"Si 3p": 40, "Ru 4d": 32, "La 5d": 7, "La 4f": 2, "the rest": 19}, "states_at_the_fermi_level_per_eV_per_atom_of_its_element": {"La 5d": 0.26, "La 4f": 0.07, "Ru 4d": 0.37, "Si 3p": 0.2}}, "ground_state": {"method": "r²SCAN", "program": "our DFT code", "energy_above_hull_meV_per_atom": 132, "magnetic_order": "none"}, "notes_on_the_results": {"notes": ["Within 1.5 eV of the Fermi level the density of states, per eV and atom and averaged over about 0.1 eV, is highest (0.82) at −1.15 eV. Unaveraged, it is under 0.002, as in a gap or a very light band, from about +1.23 to +1.48 eV."]}, "run_times": {"this_property": ["Our DFT code, r²SCAN single point with density of states (22 atoms, 6×6×6 k-mesh, 11×11×11 k-mesh for the density of states): 30 s on 16 vCPUs (AMD EPYC)."]}}